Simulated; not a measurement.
{"formula": "Mn2FeGa3", "space_group": "Cmce", "property": "orbital make-up of the electronic states", "method": {"name": "r²SCAN, with Löwdin's projections of the states", "program": "our DFT code", "known_error": "In our tests on 61 crystals, our DFT code and VASP agreed within 0.05 eV on a centre and 1 point on a share nine times in ten, but another choice of orbitals often changes a share by 10 to 60% of itself, and typically moves a centre by 0.1 eV, or by 0.3 for an early metal's d and 0.7 for a metal's p."}, "notes": ["Our DFT code projects the states on free atoms' orbitals, made orthogonal by Löwdin's method, and our own script averages over energy, so counts and shares are approximate.", "A shell's centre is the mean energy of the middle 80% of its filled states, over all its element's atoms, and its marks are the means around their 10% and 90% points. Its count includes its share of the bonds, so a formally empty shell has one too.", "Energies are from the Fermi level, and states are counted down to −12 eV, or −17 for Ga 4s and Ga 4p. A shell may have gaps between its marks, so its centre is a mean and needn't be a level. Weight in a distant band can pull a mark far out, and the centre too.", "Densities of states are of both spins, and are converged to about 5%, except beside narrow peaks and in dips. Those at the Fermi level are averaged over about 0.1 eV, so beside a steep edge they take in its tail.", "The rest of the states lies in shells that aren't named, such as most elements' outer s, or in no orbital, as between the atoms. Most metals' empty p shells aren't projected on, so their neighbours' counts and shares take in part of that weight.", "The remaining notes are on the crystal's structure and ground state.", "r²SCAN puts the magnetic metals Cr, Fe and Co too low in energy beside many of their compounds, so one that has been made can seem unstable, most of all where that element is among its competing phases.", "r²SCAN can give a metal moments that are too large, or that the real one lacks, and can choose the wrong order.", "r²SCAN's large moments on Mn made several metals' volumes over 5% too large in our tests."], "structure": {"cell": {"a": 7.385, "b": 7.688, "c": 11.566}, "sites": [["Mn", "8f", 0, 0.1235, 0.2496], ["Mn", "8f", 0, 0.1298, 0.919], ["Fe", "8f", 0, 0.1214, 0.5811], ["Ga", "8e", 0.25, 0.3739, 0.25], ["Ga", "16g", 0.2495, 0.1239, 0.0833]], "relaxed_in": "r²SCAN", "starting_structure": "a calculated one from the Alexandria database"}, "values": {"filled_shells": {"Mn 3d": {"electrons_per_atom": 5.7, "centre_eV": -2.59, "lower_mark_eV": -4.4, "upper_mark_eV": -0.8}, "Fe 3d": {"electrons_per_atom": 6.8, "centre_eV": -2.64, "lower_mark_eV": -4.5, "upper_mark_eV": -0.8}, "Ga 4s": {"electrons_per_atom": 1.1, "centre_eV": -7.38, "lower_mark_eV": -10.5, "upper_mark_eV": -3.1}, "Ga 4p": {"electrons_per_atom": 2.5, "centre_eV": -4.04, "lower_mark_eV": -8.7, "upper_mark_eV": -0.9}}, "states_at_the_fermi_level_per_eV_per_atom": 0.28, "mean_states_per_eV_per_atom_in_ranges_from_the_fermi_level": {"−1.5 to 0 eV": 0.64, "−0.3 to 0 eV": 0.43, "0 to 0.3 eV": 0.3, "0 to 1.5 eV": 0.44}, "shares_at_the_fermi_level_percent": {"Mn 3d": 40, "Ga 4p": 29, "Fe 3d": 23, "Ga 4s": 1, "the rest": 6}, "states_at_the_fermi_level_per_eV_per_atom_of_its_element": {"Mn 3d": 0.33, "Fe 3d": 0.39, "Ga 4s": 0.008, "Ga 4p": 0.16}}, "ground_state": {"method": "r²SCAN", "program": "our DFT code", "energy_above_hull_meV_per_atom": 6, "magnetic_order": "antiferromagnetic"}, "notes_on_the_results": {"notes": ["Within 1.5 eV of the Fermi level the density of states, per eV and atom and averaged over about 0.1 eV, is highest (0.86) at −1.10 eV. Within 1.5 eV of the Fermi level it is lowest (0.27) at +0.05 eV."]}, "run_times": {"this_property": ["Our DFT code, r²SCAN single point with density of states (48 atoms, 75 k-points, 486-point k-mesh for the density of states, spin-polarised): 5.7 min on 16 vCPUs (AMD EPYC)."]}}